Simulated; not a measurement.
{"title": "The residual resistivity of NiAl (CsCl type) with Mg on sites of Al, 6.1 for each 100 of all its sites, which is 12% of its Al sites", "composition, at.%": {"Ni": 50.0, "Al": 43.9, "Mg": 6.1}, "the perfect crystal": "NiAl (CsCl type), Pm-3m (221)", "series": ["The residual resistivity of NiAl (CsCl type) with Mg on sites of Al", "The residual resistivity of NiAl (CsCl type) with defects, about 6 for each 100 of all the crystal's sites", "The residual resistivity of aluminides with Mg on sites of Al, about 6 for each 100 of all the crystal's sites"], "method": "The Kubo–Greenwood formula, summed by our own script on the levels and velocities of plane-wave PAW DFT in VASP 6.6.1, in r²SCAN, PBEsol and LDA, all on structures that PBEsol relaxed at 400 eV on 2×2×2 k-points. Each method has one self-consistent run on each cell, on 8 other inequivalent k-points, at 400 eV, with a Gaussian smearing of 0.1 eV and the PBE PAW datasets Mg, Al and Ni. These cells have no spin, since PBEsol, begun with parallel moments, had kept none over 0.15 μB by the end of its relaxation, though its iterations can lose weak ones. A periodic cell conducts perfectly by itself, so each one's conductivity, as a mean over directions, was summed with an added scattering rate η of 0.1 to 0.5 eV (a Lorentzian's half width), and fitted to 1/(ρ + aη) + cη. The result is the cells' mean ρ, and the extrapolation is our own. The atoms are at rest, so it leaves out phonons, as well as grain boundaries, surfaces, spin–orbit coupling and localisation beyond the cell.", "structures found by": "Three supercells of different shapes each had 106 Ni and 106 Al sites. In each, 13 random Al atoms were replaced by Mg. Each cell was shaken and relaxed on the learned potential PET-MAD, and PBEsol then relaxed its atoms and its cell. The disorder is frozen in, and wasn't annealed. We didn't calculate whether the crystal would hold so much, or would hold it in this form, so a real film may instead have other defects, clusters or a second phase.", "our tests": "We compared about 680 of our results with about 3 defects for each 100 sites, in PBEsol, with the dilute limit by another method and program, which they needn't match exactly. In hosts with ample carriers, about 530 defects with no spin gave a median of 0.99 times that limit, with four fifths between 0.78 and 1.22 times, and all between 0.3 and 2.5. Another 70 weak scatterers, whose limit is under 5 µΩ·cm, gave 0.8 to 2.3 times, and 34 that were run with spin 0.2 to 1.9. In semimetals and other hosts with few carriers, 46 gave 0.1 to 3.3 times. That leaves out the cases that we call unresolved and ten whose guests lay in another place, and no larger amount was compared. The functionals share these errors, so their spread is no bound on them.", "lab check": "This method narrowly passed its lab check on crystals. r²SCAN (or PBEsol, for three with moments) was off by a factor of 1.32 on average, where our limit for passing is 1.35, against the measured residual resistivities of 21 crystals with 2 to 26% of vacancies or solutes. It gave 0.6 to 1.3 times the measured value, but 3.5 times for one nitride whose perfect crystal is unstable. It put in the right order all ten pairs that differ only in amount, and whose measured values differ by over 20%. None had interstitials or exchanged atoms, and none was of NiAl, TiN, Ru, Mo, Rh or Ir.", "results": {"r²SCAN": {"the residual resistivity, in µΩ·cm": 4.0, "the same from each cell alone, µΩ·cm": [3.5, 3.7, 4.8], "the same from η of 0.2 to 0.6 eV, µΩ·cm": 4.3, "the same for the perfect crystal, which should give zero, µΩ·cm": 0.3, "states at the Fermi level, per eV and atom": 0.44, "the perfect crystal's states there": 0.38}, "PBEsol": {"the residual resistivity, in µΩ·cm": 3.9, "the same from each cell alone, µΩ·cm": [3.5, 3.6, 4.5], "the same from η of 0.2 to 0.6 eV, µΩ·cm": 4.2, "the same for the perfect crystal, which should give zero, µΩ·cm": 0.3, "states at the Fermi level, per eV and atom": 0.44, "the perfect crystal's states there": 0.39}, "LDA": {"the residual resistivity, in µΩ·cm": 3.9, "the same from each cell alone, µΩ·cm": [3.6, 3.6, 4.5], "the same from η of 0.2 to 0.6 eV, µΩ·cm": 4.3, "the same for the perfect crystal, which should give zero, µΩ·cm": 0.3, "states at the Fermi level, per eV and atom": 0.43, "the perfect crystal's states there": 0.39}}, "the methods' range, as % of their mean": 3, "the resistivity over the number of defects for each 100 of all the sites, µΩ·cm": {"r²SCAN": 0.65, "PBEsol": 0.64, "LDA": 0.64}, "each element's rough share of the states at the Fermi level within the atoms' spheres, in r²SCAN, %": {"Ni": 92, "Al": 7, "Mg": 1}, "the relaxed cells, in PBEsol": {"density, g/cm³": 5.96, "the perfect crystal's density, g/cm³": 6.1, "swelling over the perfect crystal with as many sites, % by volume (unsure by 0.5 points or more)": 1.9, "the largest principal strain of any cell against the perfect crystal, at equal volumes, % (unsure by up to 2 points)": 0.3, "rms move of the atoms from their sites, Å": 0.05, "shortest and typical distance from an atom of the first element to the nearest of the second, Å": {"Mg–Mg": [2.83, 3.65], "Mg–Al": [2.83, 2.86], "Mg–Ni": [2.47, 2.51], "Al–Al": [2.82, 2.86], "Al–Ni": [2.39, 2.45], "Ni–Ni": [2.68, 2.8]}}, "the first cell": {"vectors, Å": [[0.004, -11.475, 5.754], [2.872, -5.735, -11.502], [14.4, 2.868, 2.886]], "atoms, Å": [["Mg", 4.32, -7.15, 1.44], ["Mg", 4.32, -4.3, 1.43], ["Mg", 7.19, -12.92, -4.3], ["Mg", 7.22, -7.18, 4.34], ["Mg", 7.19, -4.3, -4.33], ["Mg", 7.18, -12.94, 1.41], ["Mg", 10.11, -10.01, -1.43], ["Mg", 10.09, -10.05, 4.32], ["Mg", 10.09, -1.42, -1.43], ["Mg", 15.82, -12.92, -1.41], ["Mg", 1.44, -10.03, 1.44], ["Mg", 4.31, -12.9, -7.17], ["Mg", 4.3, -7.18, -10.06], ["Al", 4.28, -10.03, -7.16], ["Al", 4.29, -15.8, -4.3], ["Al", 4.32, -12.91, -4.31], ["Al", 4.31, -12.9, -1.46], ["Al", 4.3, -10.03, -4.3], ["Al", 4.3, -10.01, -1.45], ["Al", 4.31, -10.03, 1.42], ["Al", 4.33, -10.04, 4.33], ["Al", 4.29, -7.19, -7.17], ["Al", 4.3, -7.16, -4.3], ["Al", 4.31, -7.16, -1.43], ["Al", 4.33, -7.16, 4.34], ["Al", 4.27, -4.33, -7.19], ["Al", 4.31, -4.3, -4.32], ["Al", 4.31, -4.32, -1.43], ["Al", 7.2, -10.03, -7.17], ["Al", 4.32, -12.9, 1.43], ["Al", 4.32, -1.43, -1.42], ["Al", 4.31, -1.45, 1.45], ["Al", 7.19, -15.8, -4.28], ["Al", 7.2, -12.92, -1.45], ["Al", 7.21, -10.02, -4.29], ["Al", 7.22, -10.04, -1.45], ["Al", 7.19, -10.05, 1.41], ["Al", 7.22, -10.06, 4.32], ["Al", 7.19, -7.17, -7.17], ["Al", 7.19, -7.15, -4.32], ["Al", 7.21, -7.17, -1.45], ["Al", 7.18, -7.15, 1.45], ["Al", 10.07, -12.9, -4.3], ["Al", 7.2, -4.3, -7.17], ["Al", 7.21, -4.29, -1.46], ["Al", 7.19, -4.31, 1.45], ["Al", 10.11, -10.03, -7.16], ["Al", 7.22, -1.43, -1.46], ["Al", 7.19, -1.46, 1.46], ["Al", 10.11, -7.18, -7.18], ["Al", 10.07, -4.31, -10.04], ["Al", 10.11, -12.89, -1.45], ["Al", 10.1, -10.02, -4.29], ["Al", 10.09, -10.05, 1.43], ["Al", 10.1, -7.16, -4.31], ["Al", 10.09, -7.17, -1.43], ["Al", 10.08, -7.17, 1.44], ["Al", 10.08, -7.19, 4.32], ["Al", 12.97, -12.92, -4.31], ["Al", 10.11, -4.33, -7.19], ["Al", 10.09, -4.31, -4.32], ["Al", 10.1, -4.3, -1.43], ["Al", 10.09, -4.3, 1.44], ["Al", 10.09, -4.31, 4.32], ["Al", 10.08, -1.44, -4.32], ["Al", 10.09, -1.44, 1.43], ["Al", 12.97, -7.18, -7.19], ["Al", 10.09, 1.4, 1.43], ["Al", 12.97, -12.91, -1.43], ["Al", 12.97, -10.02, -4.3], ["Al", 12.96, -10.03, -1.42], ["Al", 12.96, -10.02, 1.44], ["Al", 12.95, -10.04, 4.32], ["Al", 12.98, -7.16, -4.31], ["Al", 12.96, -7.16, -1.42], ["Al", 12.97, -7.15, 1.46], ["Al", 12.95, -7.17, 4.32], ["Al", 12.96, -7.16, 7.21], ["Al", 12.97, -4.32, -7.19], ["Al", 12.96, -4.33, -4.31], ["Al", 12.96, -4.3, -1.43], ["Al", 12.96, -4.3, 1.45], ["Al", 12.96, -4.3, 4.32], ["Al", 15.83, -10.03, -4.29], ["Al", 12.98, -1.46, -4.31], ["Al", 12.95, -1.44, -1.44], ["Al", 12.97, -1.45, 1.44], ["Al", 12.96, -1.43, 4.31], ["Al", 12.96, 1.43, 1.46], ["Al", 15.84, -4.31, -7.18], ["Al", 15.83, -10.05, -1.42], ["Al", 15.83, -10.03, 1.45], ["Al", 1.44, -12.89, 1.44], ["Al", 15.82, -7.18, -4.28], ["Al", 15.82, -7.17, -1.4], ["Al", 1.42, -10.04, -1.43], ["Al", 1.43, -10.05, 4.31], ["Al", 15.82, -4.31, -4.29], ["Al", 15.82, -4.3, -1.42], ["Al", 1.42, -7.17, -1.45], ["Al", 1.45, -7.16, 1.46], ["Al", 15.82, -1.44, -4.3], ["Al", 1.43, -4.29, -4.32], ["Al", 1.42, -4.29, -1.46], ["Al", 1.44, -4.3, 1.45], ["Al", 1.43, -1.43, -1.45], ["Ni", 17.22, -8.56, -5.77], ["Ni", 14.39, -8.62, 8.57], ["Ni", 2.86, -14.35, -5.74], ["Ni", 2.89, -14.31, -2.84], ["Ni", 2.82, -11.43, -5.69], ["Ni", 2.86, -11.47, -2.87], ["Ni", 2.9, -11.5, -0.04], ["Ni", 2.92, -11.5, 2.91], ["Ni", 2.82, -8.64, -8.58], ["Ni", 2.85, -8.61, -5.72], ["Ni", 2.86, -8.6, -2.88], ["Ni", 2.87, -8.59, -0.08], ["Ni", 2.93, -8.64, 2.93], ["Ni", 2.85, -5.76, -8.55], ["Ni", 2.85, -5.75, -5.73], ["Ni", 2.85, -5.73, -2.89], ["Ni", 2.79, -5.73, -0.08], ["Ni", 2.84, -5.68, 2.94], ["Ni", 2.85, -2.86, -5.75], ["Ni", 2.86, -2.86, -2.89], ["Ni", 2.87, -2.87, -0.08], ["Ni", 2.92, 0.01, -0.03], ["Ni", 5.75, -14.44, -5.73], ["Ni", 5.7, -14.4, -2.84], ["Ni", 5.75, -11.38, -5.72], ["Ni", 5.72, -11.42, -2.85], ["Ni", 5.72, -11.44, -0.06], ["Ni", 5.72, -11.45, 2.9], ["Ni", 5.75, -8.61, -8.53], ["Ni", 5.74, -8.59, -5.73], ["Ni", 5.75, -8.59, -2.88], ["Ni", 5.8, -8.63, -0.05], ["Ni", 5.77, -8.68, 2.89], ["Ni", 5.77, -8.7, 5.78], ["Ni", 5.78, -5.73, -8.57], ["Ni", 5.7, -5.78, -5.77], ["Ni", 5.71, -5.77, -2.85], ["Ni", 5.85, -5.73, -0.08], ["Ni", 5.81, -5.69, 2.94], ["Ni", 5.65, -2.88, -5.84], ["Ni", 5.67, -2.87, -2.81], ["Ni", 5.8, -2.83, -0.04], ["Ni", 5.8, -2.83, 2.93], ["Ni", 5.76, -0.02, 0.02], ["Ni", 8.69, -14.39, -2.83], ["Ni", 8.65, -11.38, -5.72], ["Ni", 8.65, -11.46, -2.87], ["Ni", 8.64, -11.48, -0.02], ["Ni", 8.6, -11.45, 2.82], ["Ni", 8.65, -8.58, -5.73], ["Ni", 8.62, -8.55, -2.91], ["Ni", 8.6, -8.56, 0.03], ["Ni", 8.64, -8.61, 2.8], ["Ni", 8.65, -8.62, 5.85], ["Ni", 8.64, -5.76, -8.61], ["Ni", 8.69, -5.78, -5.78], ["Ni", 8.69, -5.76, -2.84], ["Ni", 8.65, -5.73, 0.0], ["Ni", 8.69, -5.7, 2.85], ["Ni", 8.74, -2.88, -5.84], ["Ni", 8.7, -2.91, -2.85], ["Ni", 8.61, -2.9, 0.04], ["Ni", 8.66, -2.87, 2.88], ["Ni", 8.56, -0.02, 0.09], ["Ni", 11.54, -14.35, -2.86], ["Ni", 11.57, -11.44, -5.7], ["Ni", 11.58, -11.5, -2.9], ["Ni", 11.57, -11.51, 0.03], ["Ni", 11.61, -11.48, 2.8], ["Ni", 11.55, -8.6, -5.74], ["Ni", 11.58, -8.55, -2.9], ["Ni", 11.56, -8.54, 0.05], ["Ni", 11.55, -8.57, 2.84], ["Ni", 11.56, -8.58, 5.8], ["Ni", 11.53, -5.76, -8.62], ["Ni", 11.54, -5.75, -5.76], ["Ni", 11.53, -5.73, -2.87], ["Ni", 11.52, -5.73, 0.01], ["Ni", 11.51, -5.73, 2.89], ["Ni", 11.52, -5.73, 5.76], ["Ni", 11.54, -2.88, -5.76], ["Ni", 11.56, -2.91, -2.91], ["Ni", 11.56, -2.91, 0.04], ["Ni", 11.52, -2.87, 2.89], ["Ni", 11.61, -0.01, 0.08], ["Ni", 11.53, -0.01, 2.88], ["Ni", 14.36, -14.39, -2.9], ["Ni", 14.36, -11.43, -2.89], ["Ni", 14.36, -11.43, 0.05], ["Ni", 14.4, -11.47, 2.89], ["Ni", 14.4, -8.6, -5.75], ["Ni", 14.4, -8.59, -2.85], ["Ni", 14.4, -8.6, 0.02], ["Ni", 14.36, -8.64, 2.86], ["Ni", 14.36, -8.64, 5.79], ["Ni", 14.39, -5.74, -5.75], ["Ni", 14.39, -5.74, -2.85], ["Ni", 14.39, -5.73, 0.01], ["Ni", 14.36, -5.69, 2.86], ["Ni", 14.32, -5.72, 5.76], ["Ni", 14.35, -2.92, -5.71], ["Ni", 14.39, -2.88, -2.86], ["Ni", 14.4, -2.87, 0.0], ["Ni", 14.39, -2.86, 2.88], ["Ni", 14.4, 0.0, 0.0], ["Ni", 14.37, -0.04, 2.85]]}, "run_times": ["relaxations with the learned potential PET-MAD, and not DFT, 4 runs (212 atoms): 15 to 33 s each on 4 vCPUs (AMD EPYC, Intel Xeon).", "PBEsol test for moments, in VASP, 4 runs (212 atoms): 1,357 to 1,815 s each on 32 vCPUs (AMD EPYC, Intel Xeon).", "PBEsol relaxation, in VASP, 5 runs (212 atoms): 404 to 858 s each on 32 vCPUs (AMD EPYC, Intel Xeon).", "r²SCAN single point with optical matrix elements, in VASP, 6 runs (212 atoms): 2,598 to 4,125 s each on 32 vCPUs (AMD EPYC, Intel Xeon).", "PBEsol single point with optical matrix elements, in VASP, 6 runs (212 atoms): 1,692 to 2,078 s each on 32 vCPUs (AMD EPYC).", "LDA single point with optical matrix elements, in VASP, 6 runs (212 atoms): 1,311 to 3,003 s each on 32 vCPUs (AMD EPYC)."]}